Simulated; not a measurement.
{"formula": "ScVPt2Sn2", "space_group": "Pmn2_1", "property": "electric field gradients and quadrupole couplings", "method": {"name": "r²SCAN", "program": "dft", "known_error": "In our tests on 74 crystals, none a known magnet or with a U, 83 quadrupole couplings lay typically 10% from the measured ones, but small ones can be far off, and in four salts with nearly degenerate d orbitals Fe's Mössbauer splittings were mostly 1.6 to 3 times too large."}, "notes": ["The gradients are for atoms at rest. Vzz is the tensor's principal value of largest size. A coupling is the size of eQVzz/h, for the isotope's tabulated quadrupole moment Q (Stone, IAEA, INDC(NDS)-0833, 2021). A site's number counts its element's sites in the structure's order.", "Spin–orbit coupling is left out, which can move the gradients at and beside Pt and Sn. In our tests it moved some heavy elements' by next to nothing, and Bi's in Bi₂Se₃ by over half.", "The gradients are those of the magnetic state, whose order, uneven filling of the orbitals or slight distortion can give a site a gradient or an asymmetry that the structure's symmetry forbids. Where it makes a site's atoms differ, the largest is given. An NQR line leaves out the hyperfine field of that order, which would split it.", "The remaining notes are on the crystal's structure and ground state.", "In an intermetallic compound, boride, carbide or silicide of a transition metal, the gap in r²SCAN can be too wide as well as too narrow.", "r²SCAN can choose the wrong magnetic order, or give one to a crystal that really has none."], "caution": "Some of these results are doubtful; see the notes after them.", "structure": {"cell": {"a": 4.424, "b": 8.802, "c": 6.247}, "sites": [["Sc", "2a", 0, 0.1239, 0], ["V", "2a", 0, 0.625, 0.0097], ["Pt", "2a", 0, 0.3842, 0.2646], ["Pt", "2a", 0, 0.8624, 0.2436], ["Sn", "2a", 0, 0.1262, 0.4949], ["Sn", "2a", 0, 0.624, 0.5198]], "relaxed_in": "r²SCAN", "starting_structure": "a calculated one from the Open Quantum Materials Database"}, "values": {"sites": {"Sc": {"Vzz_1e21_V_per_m2": 0.85, "asymmetry": 0.42, "isotope": "45Sc", "quadrupole_coupling_size_MHz": 4.53, "highest_NQR_line_MHz": 0.954}, "V": {"Vzz_1e21_V_per_m2": 1.06, "asymmetry": 0.85, "Vzz_axis": "at 81° to its shortest bond (to Pt)", "isotope": "51V", "quadrupole_coupling_size_MHz": 1.34, "highest_NQR_line_MHz": 0.264}, "Pt1": {"Vzz_1e21_V_per_m2": null}, "Pt2": {"Vzz_1e21_V_per_m2": null}, "Sn1": {"Vzz_1e21_V_per_m2": -2.24, "asymmetry": 0.57}, "Sn2": {"Vzz_1e21_V_per_m2": 2.0, "asymmetry": 0.26}}}, "ground_state": {"method": "r²SCAN", "program": "dft", "energy_above_hull_meV_per_atom": 0, "magnetic_order": "antiferromagnetic"}, "notes_on_the_results": {"notes": ["In 10²¹ V/m², Vzz comes out as −1.94 (asymmetry 0.06) at Pt1 and +5.12 (asymmetry 0.31) at Pt2. That isn't given as a value, since it's what is left of large parts that cancel, on which our codes have disagreed.", "By Löwdin's projections, V's d orbitals hold 3.77 electrons, and dxy + dx²−y² − (dxz + dyz)/2 − dz² is +0.07, with z along the axis of Vzz. These counts move charge from anions to cations, so they compare only between sites with like neighbours, and to about 0.03 electron. A positive imbalance makes Vzz more positive, but uneven p orbitals, which aren't counted, often outweigh it.", "Where the asymmetry is near 1, Vzz's sign and axis say little.", "The remaining notes are on the crystal's structure and ground state.", "In its magnetic order, a distortion shifts atoms by up to 0.01 Å, which is averaged out in the structure that is given.", "The ground state's band edges weren't searched for again with spin–orbit coupling, so its gap with that may be too wide."]}, "run_times": {"this_property": ["r²SCAN single point with electric field gradients (24 atoms, 72 k-points, spin-polarised): 1.8 min on 16 vCPUs (AMD EPYC).", "r²SCAN single point (24 atoms, 72 k-points, spin-polarised): 1.7 min on 16 vCPUs (AMD EPYC).", "Together these used 55 vCPU-minutes."]}}